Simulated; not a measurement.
{"series": "Mo adatoms at steps of Mg", "what_changes": "the step", "about": "These values are gathered from the members' own records, and the series may have further members that aren't given here. A pair of members is compared in the methods that have both. The methods disagree on it if two put it in opposite orders, each by more than any stated margin, and it's otherwise too close to tell if one is within that margin. Signs are counted likewise. A percentage is null where the mean size is within the margin. Agreement between methods doesn't show that they're right.", "quantities": [{"quantity": "barrier for hopping along the step's foot, in eV", "methods_and_checks": ["Plane-wave PAW in the DFT code. Sites and paths were searched on a learned potential that was corrected to each member's first method, and were converged in every semilocal one, while any hybrid's values are single points. The steps lie only four to six rows apart, and wider terraces weren't tried. That, the slab's thinness and its k-mesh can each move a small value by a large part of itself. A barrier for hopping is the highest saddle on the lowest route that was found from the adatom's lowest site to a copy of it, less that site's energy. Against 5 measured barriers along steps, r²SCAN+rVV10's median error is 35% (0.27 eV), and against 10 measured Ehrlich–Schwoebel barriers it is 0.15 eV (120% of their mean size), with 0.68 eV the worst. PBEsol's are 39% and 136%, and RPBE's 30% and 98%. Always guessing the median measured value would err by 18% and 0.05 eV (44%), so both miss our marks. It was noticed afterwards that one measured descent probably counts from a trap at the step's brink. Counted so, r²SCAN+rVV10's median error falls to 0.10 eV (85%), which still misses. Real steps have kinks, at which descent can be easier."], "members": [{"member": "a B step (with a triangular microfacet) of Mg(0001)", "note": "Its own record lists a doubt, and the adatom is only metastable on the surface.", "r²SCAN+rVV10": 0.165, "PBEsol": 0.158, "RPBE": 0.184}, {"member": "an A step (with a square microfacet) of Mg(0001)", "note": "Its own record lists a doubt, and the adatom is only metastable on the surface.", "r²SCAN+rVV10": 0.364, "PBEsol": 0.409, "RPBE": 0.365}], "agreement": {"margin": 0.02, "all methods": {"on_each_member's_sign": {"agree": 2, "disagree": 0}, "on_each_pair's_order": {"agree": 1, "disagree": 0}}, "PBEsol against r²SCAN+rVV10": {"on_each_member's_sign": {"agree": 2, "disagree": 0}, "on_each_pair's_order": {"agree": 1, "disagree": 0}, "mean_difference": 0.019, "mean_absolute_difference_as_percent_of_the_mean_size": 9.8, "mean_absolute_difference_in_changes_between_members_as_percent_of_their_mean_size": 26.1}, "RPBE against r²SCAN+rVV10": {"on_each_member's_sign": {"agree": 2, "disagree": 0}, "on_each_pair's_order": {"agree": 1, "disagree": 0}, "mean_difference": 0.01, "mean_absolute_difference_as_percent_of_the_mean_size": 3.8, "mean_absolute_difference_in_changes_between_members_as_percent_of_their_mean_size": 9.0}}}, {"quantity": "adsorption energy at the step's foot, in eV", "methods_and_checks": ["Plane-wave PAW in the DFT code. Sites and paths were searched on a learned potential that was corrected to each member's first method, and were converged in every semilocal one, while any hybrid's values are single points. The steps lie only four to six rows apart, and wider terraces weren't tried. That, the slab's thinness and its k-mesh can each move a small value by a large part of itself. An adsorption energy is from the clean slab and the free atom, and is negative where the atom binds. Against 26 measured adsorption energies of metal atoms, nearly all on metals, r²SCAN+rVV10's median error is 26% (0.53 eV; always guessing the measured median gives 15%), and it binds too strongly in 21. That misses our mark of 10%."], "members": [{"member": "a B step (with a triangular microfacet) of Mg(0001)", "note": "Its own record lists a doubt, and the adatom is only metastable on the surface.", "r²SCAN+rVV10": -2.572, "PBEsol": -3.059, "RPBE": -2.286}, {"member": "an A step (with a square microfacet) of Mg(0001)", "note": "Its own record lists a doubt, and the adatom is only metastable on the surface.", "r²SCAN+rVV10": -2.604, "PBEsol": -3.042, "RPBE": -2.318}], "agreement": {"margin": 0.02, "all methods": {"on_each_member's_sign": {"agree": 2, "disagree": 0}, "on_each_pair's_order": {"agree": 0, "disagree": 0, "too_close_to_tell": 1}}, "PBEsol against r²SCAN+rVV10": {"on_each_member's_sign": {"agree": 2, "disagree": 0}, "on_each_pair's_order": {"agree": 0, "disagree": 0, "too_close_to_tell": 1}, "mean_difference": -0.462, "mean_absolute_difference_as_percent_of_the_mean_size": 17.9, "mean_absolute_difference_in_changes_between_members_as_percent_of_their_mean_size": 153.1}, "RPBE against r²SCAN+rVV10": {"on_each_member's_sign": {"agree": 2, "disagree": 0}, "on_each_pair's_order": {"agree": 1, "disagree": 0}, "mean_difference": 0.286, "mean_absolute_difference_as_percent_of_the_mean_size": 11.1, "mean_absolute_difference_in_changes_between_members_as_percent_of_their_mean_size": 0.0}}}]}